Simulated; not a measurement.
{"formula": "C5H6O3", "space_group": "P2_12_12_1", "property": "refractive index and optical absorption", "method": {"name": "r²SCAN+rVV10 by independent particles, moved to HSE06's gap, without excitons, local fields, phonons or spin–orbit coupling", "program": "dft", "known_error": "In our tests on three crystals of molecules or rare-gas atoms the refractive index was 6 to 9% too high, partly because their relaxed cells are denser than the measured ones."}, "notes": ["Local fields, which are strong in a molecule or a molecular ion, would lower the index most along its bonds, and can halve the birefringence, though they hardly changed a carbonate's.", "The onsets rest on HSE06's gap, which is too narrow in such crystals, and leave out excitons, which lower a real edge and so take back much of that error, or reverse it. In our two tests, that gap lay 0.3 and 0.4 eV above the measured edge of absorption.", "The remaining notes are on the crystal's structure and ground state.", "In a crystal of molecules, the gap in r²SCAN+rVV10 was typically 35 to 45% narrower than by G₀W₀ in our tests."], "caution": "The crystal's structure or ground state is in some doubt; see the notes after the results.", "values": {"refractive_index_at_long_wavelengths": 1.6, "electronic_permittivity": 2.57, "refractive_index_at_589_nm": 1.62, "refractive_index_at_589_nm_by_polarisation": {"along a": 1.6, "along b": 1.55, "along c": 1.7}, "birefringence_at_long_wavelengths": 0.14, "birefringence_at_589_nm": 0.148, "abbe_number": 61, "onset_of_direct_absorption_at_1_per_μm_eV": 6.37, "onset_above_band_gap_eV": 0.11, "onset_of_direct_absorption_at_10_per_μm_eV": 7.51, "direct_absorption_at_589_nm_per_μm": 0, "efficiency_of_an_ideal_solar_cell_0.5_μm_thick_by_direct_absorption_percent": 0.0}, "structure": {"cell": {"a": 5.07, "b": 6.885, "c": 13.796}, "sites": [["C", "4a", 0.1207, 0.051, 0.0122], ["C", "4a", 0.0681, 0.1181, 0.6245], ["C", "4a", 0.0963, 0.9483, 0.6939], ["C", "4a", 0.1525, 0.1611, 0.1813], ["C", "4a", 0.1203, 0.0499, 0.5216], ["H", "4a", 0.0627, 0.3428, 0.8179], ["H", "4a", -0.0308, 0.9463, 0.4981], ["H", "4a", 0.0865, 0.9922, 0.7698], ["H", "4a", 0.1299, 0.6777, 0.8691], ["H", "4a", 0.1187, 0.1669, 0.4682], ["H", "4a", 0.2056, 0.2334, 0.6442], ["O", "4a", 0.0169, 0.1385, 0.0938], ["O", "4a", 0.0097, 0.5639, 0.5605], ["O", "4a", 0.0524, 0.269, 0.2387]], "relaxed_in": "r²SCAN+rVV10", "starting_structure": "a measured one from the Crystallography Open Database"}, "ground_state": {"method": "r²SCAN+rVV10", "program": "dft", "energy_above_hull_meV_per_atom": 186, "magnetic_order": "none"}, "notes_on_the_results": {"notes": ["Every transition is moved up by 1.41 eV, which makes the least direct gap 6.33 eV, as in HSE06. The band gap in HSE06 is 6.26 eV, and without phonons nothing is absorbed between the two.", "The transition across r²SCAN+rVV10's least direct gap, at Γ, is weak: its Kane energy 2|p|²/m is 0.03 eV, as a mean over polarisations (0.10 along a, 0.00 along b and 0.00 along c). The first transition at that point whose mean Kane energy is 1 eV or more lies 1.39 eV higher.", "Some polarisation reaches 1 per μm at 6.34 eV, and at 6.43 eV all of them do, a spread of 0.09 eV. By axis, it is first reached at 6.34 eV along a, 6.42 eV along b and 6.43 eV along c.", "Up to 13 eV, the mean ε₂, smoothed by 0.1 eV, has peaks of 0.19 at 6.5 eV, 3.7 at 7.8 eV, 2.1 at 9.0 eV and 0.86 at 10.0 eV.", "The remaining notes are on the crystal's structure and ground state.", "The crystal's relaxation moved far from the starting structure.", "Its volume ends 10% smaller and its cell's b ends 8% shorter than in the measured structure from which it began. The calculation leaves out thermal and zero-point expansion.", "Learned potentials relaxed some other structures of this formula and put them higher, and DFT didn't calculate them, so one may still be lower."]}, "run_times": {"this_property": ["HSE06 single point with band energies (56 atoms, 18 k-points, bands at 7 k-points): 44 s on 16 vCPUs (Intel Xeon).", "r²SCAN+rVV10 single point with independent-particle optics (56 atoms, 32 k-points, 213 bands, k·p interpolation between the k-points): 70 s on 16 vCPUs (Intel Xeon).", "r²SCAN+rVV10 single point with independent-particle optics (56 atoms, 32 k-points, 1 k-point for the optics, 87 empty bands): 50 s on 16 vCPUs (Intel Xeon).", "Together these used 44 vCPU-minutes."]}}